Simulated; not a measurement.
{"capacitor": "A film of polar (Pca2₁) HfO₂ (001), 8 cation planes thick, at the polar bulk's lattice, between O-ended RuO₂(100) electrodes", "model": "It's a periodic stack at 0 K, which starts as one domain with abrupt, coherent interfaces, though the search may move their outermost anions. One slab of the electrode joins the film's top to the next image's bottom, which shorts the capacitor. The cell's area is 78.5 Å², each plane has 6 of the film's cations, and the electrodes are strained onto it. Unless a change is named, the film starts stoichiometric, with each face ending in half of a plane of O, one for each outermost cation. Polarisation is counted from the cubic fluorite's, with every O kept between its two planes of cations.", "method": "Plane-wave PAW DFT in VASP 6.6.1 at 520 eV, with 2 irreducible k-points, Gaussian smearing of 0.15 eV and no spin. For each face the learned potential PET-MAD proposed structures, from a basin-hopping search of the registry and the outermost atoms' places, at one orientation of the electrode. Where it found several low ones, they were ranked by three DFT steps each, in a film of 6 cation planes whose middle was held as in the bulk. The whole stack's atoms and its third cell vector were then relaxed in r²SCAN+rVV10, with PET-MAD proposing the steps. Every other method is a single point on that structure. A barrier is the distance from the Fermi level to the film's band edge, extrapolated to its outermost cations along the straight line of the electrostatic potential at its middle's atoms, whose slope is the field. In a polar (001) fluorite that line is fitted with a tail from each face, which falls to 31% a plane, so its field is the one that the middle would have without the faces' distortions. r²SCAN+rVV10's edges are those of a crystal that repeats the film's middle, on a Γ-centred mesh and without spin–orbit coupling. Each other method's edges are those, moved by its difference from r²SCAN+rVV10 in the bulk. r²SCAN+rVV10, PBEsol, LDA and RPBE, whose gaps are too small, are each self-consistent in the whole stack, as is TASK, whose gap is wider. The values with HSE06's edges keep r²SCAN+rVV10's potential and Fermi level in the stack. The polarisation is the Berry phase of the crystal that repeats the middle, and the displacement field adds the electrons' response to the film's field, by PBEsol's optical permittivity. A layer's offset is null where it lacks a fifth or more of the bulk's anions. A contact is a pair within 1.2 times the sum of its covalent radii, and isn't a bond where anions lie between two metals.", "known_errors": "These ideal interfaces miss our marks against measured ones, which are rough, oxidised and full of defects. Our 52 barriers with HSE06's edges are a mean of 0.6 eV (28%) off, counting three that we couldn't calculate as wholly wrong, and their changes between electrodes 0.47 eV (94%), with 71% of signs right. In GaN the Fermi level always came out too near the valence band, by up to 1.2 eV. In our own tests, HSE06 in the whole stack differed from its edges alone by a mean of 0.15 eV, and by up to 0.7 (25%). An electrode twice as thick moved two stacks' barriers by up to 0.07 eV (3%), and Quantum ESPRESSO matched VASP's PBEsol barriers to a mean of 0.01 eV (under 1%). The barriers' changes on switching also miss our mark. Eight are a mean of 0.7 eV (130%) from measured ones, which is worse than guessing no change. SrRuO₃'s screening length on BaTiO₃ is 2.1 and 3.4 times two measured ones. An electrode twice as thick moved two stacks' changes by 0.05 eV (14 and 10%). Faces of nearly the same energy can have very different barriers, and the search can miss a lower one. Between HfO₂, Hf₀.₅Zr₀.₅O₂ and ZrO₂ on one electrode, beyond the usual shift between those films, 30% of the barriers differed by over 0.25 eV (14% of their mean), and the worst by 2.5 eV, which can reverse the change on switching. So such a difference may come from the face that was found, and not from the film or electrode.", "numerical_checks": "The relaxation took 8 DFT points, and left a largest force of 0.028 eV/Å. With the faces' tails fitted, r²SCAN+rVV10's voltage across the film, as the top's barrier less the bottom's, is -1.71 V, where a plain line gives -1.71. A single point with spin ended with moments of up to 1.38 µB, on Ru, and an energy 1.454 eV a cell lower. A finer k-mesh moves PBEsol's barriers by up to 0.008 eV (0.2% of its gap), and the voltage across the film from -1.557 to -1.548 V (by 1%). Spin moves r²SCAN+rVV10's barriers by up to 0.121 eV (2.5% of its gap), and the voltage across the film from -1.713 to -1.821 V (by 6%).", "the_film's_bulk": {"lattice": "stress-free", "atoms_in_its_cell": 12, "that_cell's_r²SCAN+rVV10_edges_A": [5.221, 5.012, 5.035], "angles_deg": [90.0, 90.0, 90.0], "gaps_eV": {"r²SCAN+rVV10": 4.95, "PBEsol": 4.36, "LDA": 4.28, "RPBE": 4.54, "TASK": 5.82, "HSE06": 6.12}, "the_polar_phase's_r²SCAN+rVV10_polarisation_across_the_film_uC_per_cm2": 54.8, "its_PBEsol_optical_permittivity": 5.0}, "the_electrodes": {"crystal": "rutile RuO₂", "face": "O-ended RuO₂(100)", "r²SCAN+rVV10_bulk_a_b_c_A": [4.474, 4.474, 3.113], "principal_strains_to_fit_the_film_percent": [-1.7, -4.4], "atomic_planes": 15, "atoms_in_its_first_plane": {"O": 6}}, "on_switching": {"about": "The downward state is the upward one inverted. Each polarity has its own lowest interfaces, so these include any change in their bonding or registry, which a real electrode may not follow. The effective screening length is ε₀ times the barrier's change over the displacement field's, and is negative where that bonding outweighs the imperfect screening.", "either_electrode": {"electron_barrier_with_the_polarisation_pointing_away_less_towards_it_eV": {"r²SCAN+rVV10": 1.71, "PBEsol": 1.56, "LDA": 1.55, "RPBE": 1.57, "TASK": 1.87, "the_methods_agree_in_sign": "yes", "PBEsol_on_a_finer_k-mesh": 1.55, "r²SCAN+rVV10_with_spin": 1.82}, "r²SCAN+rVV10_effective_screening_length_A": 0.221}}, "polarised_upwards": {"outcome": "It stays polar, with 70% of the bulk's polarisation across its middle.", "between_the_outermost_cation_planes_A": 17.63, "barriers_at_the_bottom_and_top_eV": {"HSE06's edges on r²SCAN+rVV10's line-up": {"for_electrons": [4.51, 2.8], "for_holes": [1.59, 3.3]}, "r²SCAN+rVV10": {"for_electrons": [4.09, 2.37], "for_holes": [0.84, 2.55]}, "PBEsol": {"for_electrons": [3.56, 2.0], "for_holes": [0.79, 2.34]}, "LDA": {"for_electrons": [3.48, 1.93], "for_holes": [0.78, 2.33]}, "RPBE": {"for_electrons": [3.75, 2.18], "for_holes": [0.78, 2.35]}, "TASK": {"for_electrons": [4.81, 2.94], "for_holes": [0.99, 2.86]}, "PBEsol_on_a_finer_k-mesh": {"for_electrons": [3.56, 2.01], "for_holes": [0.79, 2.34]}, "r²SCAN+rVV10_with_spin": {"for_electrons": [4.07, 2.25], "for_holes": [0.86, 2.68]}}, "upward_field_in_the_film_MV_per_cm": {"r²SCAN+rVV10": -9.7, "PBEsol": -8.8, "LDA": -8.8, "RPBE": -8.9, "TASK": -10.6}, "r²SCAN+rVV10_in_the_middle": {"upward_polarisation_of_its_structure_at_no_field_uC_per_cm2": 38.6, "upward_displacement_field_uC_per_cm2": 34.3, "strain_across_the_film_percent": 0.4}, "r²SCAN+rVV10_cation_planes_from_the_bottom": {"height_A": [0.0, 2.48, 5.06, 7.58, 10.11, 12.64, 15.19, 17.63], "cations'_offset_above_their_layer's_anions_A": [null, 0.14, 0.21, 0.21, 0.21, 0.21, 0.2, null], "that_offset_in_the_bulk_A": [0.29, 0.29, 0.29, 0.29, 0.29, 0.29, 0.29, 0.29], "states_at_the_Fermi_level_per_eV_and_cation": [0.065, 0.0041, 0.00052, 4.1e-05, 2e-05, 0.00018, 0.0028, 0.059], "nearest_phase_of_each_pair_of_neighbouring_layers": ["polar upwards, but distorted", "polar upwards", "polar upwards", "polar upwards", "polar upwards", "polar upwards", "polar upwards, but distorted"], "cations'_mean_Bader_charge_e": [2.64, 2.66, 2.66, 2.66, 2.66, 2.65, 2.65, 2.61]}, "r²SCAN+rVV10_interfaces": {"bottom": {"outermost_cations_to_the_electrode's_first_plane_A": 1.7, "that_plane's_buckling_A": 0.41, "outermost_non-metals'_heights_beyond_those_cations_A": {"O": [1.07, 1.14, 1.18, 1.19, 1.27, 1.51]}, "contacts_from_the_film_to_the_electrode": [{"pair": "O–Ru", "per_nm2": 7.6, "shortest_and_mean_A": [1.82, 1.92]}, {"pair": "Hf–O", "per_nm2": 11.5, "shortest_and_mean_A": [2.1, 2.33]}, {"pair": "Hf–Ru", "per_nm2": 14.0, "shortest_and_mean_A": [2.93, 3.29]}], "the_film_is_reconstructed_here": "Its atoms under the outermost cations lie up to 0.9 Å from the bulk's sites.", "Bader_charge_of_the_electrode's_nearer_half_e_per_nm2": -0.83, "outermost_non-metals'_mean_Bader_charges_e": {"O": -1.05}, "search": "PET-MAD relaxed 192 structures, and DFT tried 4. In J/m² over the chosen one they had 0.01, 0.02, 0.17, 0.00 in r²SCAN+rVV10, roughly, and -0.23, -0.19, -0.14, 0.00 on PET-MAD."}, "top": {"outermost_cations_to_the_electrode's_first_plane_A": 1.48, "that_plane's_buckling_A": 0.58, "outermost_non-metals'_heights_beyond_those_cations_A": {"O": [0.78, 0.81, 0.85, 1.02, 1.06, 1.29]}, "contacts_from_the_film_to_the_electrode": [{"pair": "O–Ru", "per_nm2": 7.6, "shortest_and_mean_A": [1.85, 2.01]}, {"pair": "Hf–O", "per_nm2": 11.5, "shortest_and_mean_A": [2.03, 2.13]}, {"pair": "Hf–Ru", "per_nm2": 15.3, "shortest_and_mean_A": [2.68, 3.27]}], "the_film_is_reconstructed_here": "Its atoms under the outermost cations lie up to 0.7 Å from the bulk's sites.", "Bader_charge_of_the_electrode's_nearer_half_e_per_nm2": -2.31, "outermost_non-metals'_mean_Bader_charges_e": {"O": -1.14}, "search": "PET-MAD relaxed 192 structures, and DFT tried 4. In J/m² over the chosen one they had 0.01, 0.00, 0.04, 0.01 in r²SCAN+rVV10, roughly, and -0.02, 0.00, 0.02, 0.04 on PET-MAD."}}, "r²SCAN+rVV10_structure": {"formula": "O156Hf48Ru30", "cell_A": [[5.221, 0.0, 0.0], [0.0, 15.035, 0.0], [-1.854, -6.525, 32.193]], "only_these_atoms_are_printed": "those from 0.7 Å inside the outermost cations' planes to 3.7 Å outside", "atoms_x_y_z_A": "O 4.37 7.64 -3.60; O 1.10 12.42 -3.58; O 0.95 5.07 -3.54; O 2.74 2.50 -3.48; O 4.60 14.97 -3.44; Ru 2.73 8.44 -2.76; Ru 1.33 10.60 -2.73; Ru 4.57 5.91 -2.71; Ru 1.12 3.30 -2.67; Ru 2.99 0.74 -2.63; Ru 4.82 13.17 -2.62; O 2.90 6.70 -1.85; O 5.02 11.33 -1.81; O 4.70 4.13 -1.78; O 1.11 8.99 -1.67; O 1.45 1.56 -1.64; O 2.45 11.41 -1.51; O 3.40 14.08 -1.44; O 0.28 6.55 -1.27; O 4.02 1.55 -1.19; O 0.78 13.76 -1.18; O 3.68 9.04 -1.14; O 1.93 4.11 -1.07; Hf 5.00 0.10 -0.04; Hf 5.09 10.06 -0.04; Hf 2.43 12.76 -0.02; Hf 0.27 4.88 0.01; Hf 2.53 2.45 0.04; Hf 2.80 7.62 0.05; Hf 5.08 2.53 17.46; Hf 2.21 0.11 17.50; Hf 5.08 7.19 17.56; Hf 2.45 10.07 17.67; Hf 2.54 4.75 17.71; Hf 0.13 12.59 17.88; O 0.43 0.87 18.41; O 3.85 11.24 18.44; O 1.55 6.29 18.48; O 3.61 3.33 18.65; O 1.81 13.52 18.69; O 4.13 5.86 18.84; O 5.13 8.58 18.92; O 0.98 3.50 18.97; O 1.10 11.03 18.99; O 2.59 8.67 19.19; O 2.81 0.91 19.26; O 4.43 13.54 19.42; Ru 2.76 6.84 20.10; Ru 4.59 4.26 20.13; Ru 1.15 1.72 20.15; Ru 1.03 9.30 20.20; Ru 2.82 14.21 20.27; Ru 4.56 11.73 20.30; O 2.96 5.04 20.91; O 4.78 2.50 20.98; O 1.21 15.01 21.04; O 1.24 7.58 21.05; O 4.66 10.00 21.09; O 2.96 12.46 21.09"}}, "notes_on_the_results": {"doubts": ["In this stack, spin moves r²SCAN+rVV10's barriers by up to 0.121 eV (2.5% of its gap), and the voltage across the film from -1.713 to -1.821 V (by 6%)."]}, "run_times": ["r²SCAN+rVV10 relaxation of the film's bulk crystal in VASP (12 atoms): 678 s on 32 vCPUs (AMD EPYC).", "r²SCAN+rVV10, PBEsol, LDA, RPBE, TASK band edges of the film's bulk crystal in VASP (12 atoms): 100 s on 32 vCPUs (AMD EPYC).", "HSE06 band edges of the film's bulk crystal in VASP (12 atoms): 1,671 s on 32 vCPUs (AMD EPYC).", "r²SCAN+rVV10 Berry phases and PBEsol optical permittivity of the film's bulk crystal in VASP (12 atoms): 1,045 s on 32 vCPUs (AMD EPYC).", "r²SCAN+rVV10 relaxation of an electrode's bulk crystal in VASP (6 atoms): 665 s on 16 vCPUs (AMD EPYC).", "search for an interface's structure with the learned potential PET-MAD, 2 runs (162 atoms): 1,207 to 1,209 s each on 32 vCPUs (AMD EPYC).", "first relaxation of a capacitor with the learned potential PET-MAD, 8 runs (198 to 234 atoms): 23 to 53 s each on 8 vCPUs (AMD EPYC).", "r²SCAN+rVV10 relaxation of a capacitor in VASP, with steps from PET-MAD, 9 runs (198 to 234 atoms): 2,589 to 11,574 s each on 32 vCPUs (AMD EPYC, Intel Xeon).", "r²SCAN+rVV10 single point of a capacitor in VASP, with Bader charges by critic2 (234 atoms): 3,818 s on 32 vCPUs (AMD EPYC).", "PBEsol, LDA, RPBE single points of a capacitor in VASP (234 atoms): 1,567 s on 32 vCPUs (Intel Xeon).", "PBEsol single point of a capacitor in VASP (234 atoms): 1,925 s on 32 vCPUs (AMD EPYC).", "r²SCAN+rVV10 single point of a capacitor with spin in VASP (234 atoms): 6,064 s on 32 vCPUs (AMD EPYC).", "TASK single point of a capacitor in VASP (234 atoms): 2,484 s on 32 vCPUs (AMD EPYC).", "r²SCAN+rVV10 band edges and Berry phase of a crystal that repeats the film's middle in VASP (12 atoms): 77 s on 32 vCPUs (Intel Xeon)."]}